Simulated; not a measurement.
{"formula": "C21H25NO6", "space_group": "P1", "property": "orbital make-up of the electronic states", "method": {"name": "r²SCAN+rVV10, with Löwdin's projections of the states", "program": "our DFT code", "known_error": "In our tests on 61 crystals, our DFT code and VASP agreed within 0.05 eV on a centre and 1 point on a share nine times in ten, but another choice of orbitals often changes a share by 10 to 60% of itself, and typically moves a centre by 0.1 eV, or by 0.3 for an early metal's d and 0.7 for a metal's p."}, "notes": ["Our DFT code projects the states on free atoms' orbitals, made orthogonal by Löwdin's method, and our own script averages over energy, so counts and shares are approximate.", "A shell's centre is the mean energy of the middle 80% of its filled states, over all its element's atoms, and its marks are the means around their 10% and 90% points. Its count includes its share of the bonds, so a formally empty shell has one too.", "Energies are from the valence-band top, and states are counted down to −12 eV. A shell may have gaps between its marks, so its centre is a mean and needn't be a level. Weight in a distant band can pull a mark far out, and the centre too.", "The shares of the highest filled and the lowest empty state are means over any states that are degenerate with them. Those within 0.3 eV can differ, since a flatter band nearby can outweigh that state.", "The rest of the states lies in shells that aren't named, such as most elements' outer s, or in no orbital, as between the atoms.", "The remaining notes are on the crystal's structure and ground state.", "In a crystal of molecules, the gap in r²SCAN+rVV10 was typically 35 to 45% narrower than by G₀W₀ in our tests."], "caution": "Some of these results are doubtful; see the notes after them.", "values": {"filled_shells": {"C 2p": {"electrons_per_atom": 2.8, "centre_eV": -4.45, "lower_mark_eV": -8.8, "upper_mark_eV": -0.9}, "H 1s": {"electrons_per_atom": 0.7, "centre_eV": -5.13, "lower_mark_eV": -10.3, "upper_mark_eV": -2.4}, "O 2p": {"electrons_per_atom": 4.4, "centre_eV": -3.64, "lower_mark_eV": -7.7, "upper_mark_eV": -0.6}, "N 2p": {"electrons_per_atom": 3.8, "centre_eV": -4.77, "lower_mark_eV": -9.5, "upper_mark_eV": -0.3}}, "shares_within_0.3_eV_of_the_valence_band_top_percent": {"C 2p": 57, "O 2p": 32, "N 2p": 7, "H 1s": 2, "the rest": 2}, "shares_within_0.3_eV_of_the_conduction_band_bottom_percent": {"C 2p": 67, "O 2p": 26, "H 1s": 3, "the rest": 4}, "shares_of_the_highest_filled_state_percent": {"C 2p": 76, "O 2p": 16, "N 2p": 4, "H 1s": 3, "the rest": 1}, "shares_of_the_lowest_empty_state_percent": {"C 2p": 68, "O 2p": 25, "H 1s": 4, "the rest": 3}}, "structure": {"cell": {"a": 5.147, "b": 9.747, "c": 10.581, "alpha": 65.16, "beta": 84.31, "gamma": 80.94}, "sites": [["C", "1a", 0, 0, 0], ["C", "1a", 0.0052, 0.6117, 0.2747], ["C", "1a", 0.0286, 0.8473, 0.11], ["C", "1a", 0.1115, 0.6116, 0.6708], ["C", "1a", 0.1749, 0.2396, 0.2575], ["C", "1a", 0.2268, 0.6642, 0.289], ["C", "1a", 0.2551, 0.9617, 0.4242], ["C", "1a", 0.3783, 0.1055, 0.3351], ["C", "1a", 0.4182, 0.1784, 0.5266], ["C", "1a", 0.4265, 0.4168, 0.6508], ["C", "1a", 0.4551, 0.6628, 0.9381], ["C", "1a", 0.5067, 0.2452, 0.7118], ["C", "1a", 0.5006, 0.7816, 0.8099], ["C", "1a", 0.5831, 0.0756, 0.2331], ["C", "1a", 0.6302, 0.529, 0.9818], ["C", "1a", 0.7174, 0.2074, 0.8172], ["C", "1a", 0.7154, 0.7642, 0.7248], ["C", "1a", 0.7874, 0.037, 0.8983], ["C", "1a", 0.8455, 0.5114, 0.8972], ["C", "1a", 0.878, 0.7298, 0.1582], ["C", "1a", 0.8868, 0.6282, 0.7668], ["H", "1a", 0.0016, 0.2476, 0.323], ["H", "1a", 0.048, 0.6569, 0.5636], ["H", "1a", 0.1154, 0.2239, 0.1687], ["H", "1a", 0.1219, 0.9777, 0.505], ["H", "1a", 0.1439, 0.9339, 0.3575], ["H", "1a", 0.2736, 0.6707, 0.6727], ["H", "1a", 0.2599, 0.3464, 0.2176], ["H", "1a", 0.2834, 0.6738, 1.0028], ["H", "1a", 0.3825, 0.6165, 0.3624], ["H", "1a", 0.334, 0.191, 0.7653], ["H", "1a", 0.4075, 0.866, 0.4718], ["H", "1a", 0.3663, 0.8872, 0.7747], ["H", "1a", 0.4867, 0.0441, 0.1637], ["H", "1a", 0.5988, 0.4371, 0.0826], ["H", "1a", 0.6131, 0.9842, 0.9532], ["H", "1a", 0.641, 0.2589, 0.8897], ["H", "1a", 0.6784, 0.1768, 0.1708], ["H", "1a", 0.7337, 0.9825, 0.2888], ["H", "1a", 0.6979, 0.7295, 0.1145], ["H", "1a", 0.7901, 0.1945, 0.5707], ["H", "1a", 0.7469, 0.8562, 0.6237], ["H", "1a", 0.8597, 0.9816, 0.8278], ["H", "1a", 0.8915, 0.2607, 0.7639], ["H", "1a", 0.9418, 0.503, 0.3415], ["H", "1a", 0.9786, 0.4058, 0.9306], ["O", "1a", 0.1455, 0.0926, 0.9905], ["O", "1a", 0.1799, 0.1946, 0.551], ["O", "1a", 0.2068, 0.4521, 0.7148], ["O", "1a", 0.2432, 0.8066, 0.1908], ["O", "1a", 0.5486, 0.5091, 0.5593], ["O", "1a", 0.5362, 0.1419, 0.424], ["N", "1a", 0.598, 0.1933, 0.6038]], "relaxed_in": "r²SCAN+rVV10", "starting_structure": "a measured one from the Crystallography Open Database"}, "ground_state": {"method": "r²SCAN+rVV10", "program": "our DFT code", "energy_above_hull_meV_per_atom": 178, "magnetic_order": "none"}, "notes_on_the_results": {"notes": ["What a shell has below the lowest energy that is counted, as in the 2s bands of N, O and F, is left out, so its count can be short. That limit may run through a band here, so the marks and centres of H 1s may depend on it.", "The remaining notes are on the crystal's structure and ground state.", "Its volume ends 6% smaller than in the measured structure from which it began. The calculation leaves out thermal and zero-point expansion."]}, "run_times": {"this_property": ["Our DFT code, r²SCAN+rVV10 single point with density of states (53 atoms, 45 k-points, 462-point k-mesh for the density of states): 3.9 min on 16 vCPUs (AMD EPYC)."]}}